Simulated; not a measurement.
{"formula": "FeInVF6", "space_group": "C2", "property": "effective masses", "method": {"name": "r²SCAN+U without spin–orbit coupling or phonons, as the bare bands' conductivity masses, averaged over each edge's carriers at 300 K", "program": "The DFT code and BoltzTraP2 26.3.1"}, "notes": ["A carrier's mass is the harmonic mean over directions.", "The distance to the next band is the least at one k-point, among the states within 0.1 eV of the edge.", "Spin–orbit coupling on its heavy atoms can change the masses markedly.", "The moments are held in their order, which a real crystal may have lost at 300 K. Another order, even of nearly the same energy, can halve or double a heavy mass.", "Values are capped at 50 mₑ. A heavier mass is only rough, and the interpolation's noise can make it far too light.", "These masses can depend strongly on the U, and with the same U two codes differed by a quarter in one of our tests. Real carriers in such a crystal may hop as small polarons, which are left out.", "The remaining notes are on the crystal's structure and ground state.", "In our tests on five chlorides and bromides, the gap in r²SCAN with a U was up to 1.5 eV too narrow. We have tested no fluoride, whose gap may be several eV too narrow.", "r²SCAN+U can choose the wrong magnetic order, or give one to a crystal that really has none."], "caution": "Some of these results are doubtful; see the notes after them.", "values": {"electron_mass_mₑ": "over 50", "electron_masses_by_direction_mₑ": {"at 17° from [101]": 34, "along b": "over 50", "at 22° from [10−1]": "over 50"}, "electron_density_of_states_mass_mₑ": 17, "effective_density_of_conduction_states_at_300_K_per_cm3": 1.8e+21, "distance_to_the_next_conduction_band_of_its_spin_eV": 1.31, "hole_mass_mₑ": "over 50", "hole_masses_by_direction_mₑ": {"at 7° from [10−1]": "over 50", "across that direction": "over 50"}, "hole_density_of_states_mass_mₑ": 20, "effective_density_of_valence_states_at_300_K_per_cm3": 2.2e+21, "distance_to_the_next_valence_band_of_its_spin_eV": 0.22}, "structure": {"cell": {"a": 5.362, "b": 9.539, "c": 5.838, "beta": 90.71}, "sites": [["Fe", "2a", 0, 0, 0], ["In", "2b", 0, 0.3372, 0.5], ["V", "2a", 0, 0.6722, 0], ["F", "4c", 0.1288, 0.825, 0.8159], ["F", "4c", 0.1807, 0.5278, 0.8192], ["F", "4c", 0.2087, 0.1491, 0.8087]], "relaxed_in": "r²SCAN+U (U = 2.5 eV on Fe and 1 eV on V)", "starting_structure": "a calculated one from the Alexandria database"}, "ground_state": {"method": "r²SCAN+U", "program": "dft", "energy_above_hull_meV_per_atom": 59, "magnetic_order": "antiferromagnetic"}, "notes_on_the_results": {"notes": ["Electrons: 34.3 mₑ at 17° from [101], 58 along b and 140 at 22° from [10−1], with a harmonic mean of 56. Their density-of-states mass, with all bands and valleys, is 17.4 mₑ. At the edge's own wavevector, the next band of its spin lies 1.33 eV higher. Among the states within 0.1 eV of the edge, that vertical distance falls to about 1.31 eV.", "Holes: 94 mₑ at 7° from [10−1] and 160 across that direction, with a harmonic mean of 130. Their density-of-states mass, with all bands and valleys, is 19.7 mₑ. At the edge's own wavevector, the next band of its spin lies 0.37 eV lower. Among the states within 0.1 eV of the edge, that vertical distance falls to about 0.22 eV.", "The gap of these bands, 1.45 eV, is well under HSE06's, 2.52, but HSE06 can overstate the gaps of such compounds, so either may be the nearer.", "The magnetic cell is twice as large as the crystal's primitive cell. That folds the bands, so the next band can be the same one, brought from another wavevector."], "on_the_method": {"known_error": "We have no test on magnets or on bands as narrow as its electrons' and holes', whose masses depend strongly on the functional and the U, and whose real carriers often hop as small polarons."}}, "run_times": {"this_property": ["r²SCAN+U single point with band energies, 4 runs (18 atoms, 144 k-points, spin-polarised): from 29 s (bands at 40 k-points) to 1.7 min (bands at 320 k-points) on 16 vCPUs (AMD EPYC), summing to 4.4 min.", "BoltzTraP2, band interpolation and Boltzmann transport (18 atoms, 8 bands, 57 irreducible k-points): 3 s on 4 vCPUs (AMD EPYC).", "Together these used 71 vCPU-minutes."]}}